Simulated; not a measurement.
{"material": "amorphous SiO₂/largely crystalline HfO₂ with an oxide layer of Sr", "family": "dipole layers between amorphous silica and largely crystalline hafnia", "design": {"dopant": "Sr", "codopant": null, "share": 50}, "added_cations_1e14_per_cm2": {"Sr": 7.26}, "method": "Learned potentials made this structure. NEP89 quenched the two films, and PET-MAD relaxed them, and then, with every mass set to 25 u, melted the middle of the stack at 5000 K, held it at 3200 K for 4.5 ps, cooled it to 1400 K in 9 ps and then to 100 K, and relaxed it. r²SCAN at 500 eV (PAW, Γ point, dipole correction) then relaxed it for up to 12 steps, towards 0.12 eV/Å. Atoms tagged 0 stayed where the potentials put them, and those tagged 2 moved as one body. The undoped stacks' and crystalline oxides' values were calculated beforehand in the DFT code, with the same PAW files. A threshold shift is the vacuum step of a blank, which is the same stack with a layer of HfO₂, less this stack's.", "check_against_measurements": "This method missed its check: for six elements, differences between mean shifts were 0.32 V off, where 0.25 was allowed and predicting no change gives 0.44. That supports a large change's direction, and not its size. The other quantities are unchecked. Measured with Sr alone, in other stacks: the most negative of five caps of unknown dose (Kirsch et al., Applied Physics Letters, 2008), whose shifts were 0.25 to 0.6 V in size (Sivasubramani et al., VLSI Symposium 2007).", "limits": "There is no silicon channel, gate metal or fixed charge, and the layer was put at the interface by hand. The potentials have no explicit long-range electrostatics. PET-MAD's energies favour large dipoles more than r²SCAN's do, so it probably exaggerates differences between layers. The slab's free faces can set its gap. The melt's height is fixed by an assumed volume for each oxide, which the added thickness mostly repeats.", "note": "This is one small glass. Its step scatters from glass to glass by 0.6 to 1.2 V, depending on the layer, so only the mean of many is a prediction. A state's shares are as the DFT code divides it among the atoms, and another division would give other shares.", "zero_of_the_shifts": "The blank only adds HfO₂ to HfO₂, which should shift nothing, yet its vacuum step lies 0.26 ± 0.05 V from that of the stack with no layer, for an unknown cause. So the zero of these shifts is unsure by about that much, and those from the blank were mostly more negative than the measured ones.", "threshold_shift_of_all_cells_V": {"mean": -1.185, "standard_error": 0.085, "cells": 127, "mean_from_the_stack_with_no_layer": -0.909}, "r2SCAN": {"vacuum_step_hafnia_less_silica_eV": -0.577, "slab_gap_eV": 4.175, "highest_filled_state_shares": {"O": 0.95, "Si": 0.02, "Hf": 0.01, "Sr": 0.02}, "lowest_empty_state_shares": {"O": 0.61, "Si": 0.09, "Hf": 0.11, "Sr": 0.19}, "threshold_shift_V": -0.429, "largest_force_left_eV_per_angstrom": 0.108, "dopants": {"Sr": {"effective_coordination_number": 4.88, "oxygen_bond_angstrom": 2.498, "share_of_its_oxygens_on_Si": 0.58, "share_of_its_oxygens_on_Hf": 0.48}}, "Si_O_Si_bridges": 42, "oxygens_on_one_Si": 12, "O_O_bonds": 0}, "structure_from_the_learned_potentials": {"cell_angstrom": [10.5, 10.5, 29.0], "elements": "O Si O Si O O O O O O Si O Si O O O O Si O Si O O O Si O O Si O O O O Si Si Si O O Si O Si O O O O O O O Si Si Si O Si O Si Si O Si O O O O Si O Si Si O O O O O O Si O O Hf O O Hf Hf Hf Hf O Hf O O Hf O Hf Hf Hf Hf O Hf O O O Hf O O Hf Hf O O O O O O O O O O O Hf Hf O O O O O Hf O Hf Hf O Hf Hf O O O Hf O O O O O O O Hf O O O O O O O Sr O Sr Sr O O O O Sr O Sr Sr O Sr Sr O", "tags": "0111001110100100101001000110011000001110001100011101000001111011111110112112122221121222211112211221122221221212112122212112111222211211111212111111111111111111", "positions_angstrom": [[3.092, 1.121, 7.572], [9.287, 9.033, 11.078], [5.294, 6.104, 9.824], [6.276, 0.079, 10.447], [2.183, 6.984, 5.781], [3.866, 6.94, 7.821], [1.983, 2.217, 9.622], [9.661, 8.5, 9.552], [4.237, 2.722, 11.333], [9.058, 6.115, 8.49], [3.196, 10.125, 10.602], [5.565, 9.463, 7.414], [1.804, 0.98, 8.537], [0.116, 6.191, 10.522], [3.583, 2.873, 5.758], [0.832, 9.074, 6.419], [9.44, 1.928, 10.247], [8.568, 6.41, 6.98], [2.086, 10.124, 9.407], [7.041, 9.083, 7.975], [3.903, 4.361, 8.055], [8.916, 7.945, 12.111], [1.005, 6.893, 8.092], [4.42, 4.039, 6.541], [9.868, 6.897, 6.09], [5.786, 8.086, 11.804], [5.22, 2.037, 12.53], [9.535, 0.22, 5.411], [8.294, 2.97, 8.041], [2.638, 0.793, 11.659], [4.656, 10.377, 10.0], [8.001, 0.454, 5.944], [0.483, 0.132, 6.146], [3.167, 1.306, 5.967], [6.786, 10.088, 5.206], [8.024, 4.979, 6.357], [4.312, 8.205, 12.592], [6.628, 5.58, 12.028], [7.485, 4.156, 12.064], [7.524, 7.674, 7.222], [7.779, 2.079, 5.765], [0.487, 0.898, 7.593], [6.873, 9.233, 9.58], [8.732, 4.512, 12.982], [7.997, 10.326, 7.473], [5.934, 3.531, 6.747], [3.774, 6.914, 6.177], [8.017, 2.485, 9.587], [2.646, 2.396, 11.21], [3.169, 8.802, 11.56], [7.532, 3.424, 6.689], [4.168, 6.524, 12.375], [3.947, 5.738, 8.928], [5.308, 9.598, 5.817], [4.627, 8.132, 5.465], [0.841, 7.464, 6.568], [4.285, 0.281, 5.399], [6.814, 1.426, 9.639], [5.875, 0.619, 11.979], [0.042, 10.101, 11.431], [9.535, 0.915, 11.58], [4.343, 5.45, 5.713], [10.242, 7.012, 9.242], [5.498, 6.493, 11.363], [7.746, 3.807, 10.485], [4.203, 8.769, 14.045], [1.662, 3.412, 11.946], [2.738, 5.534, 9.933], [8.226, 10.386, 11.232], [1.712, 0.873, 5.334], [1.005, 7.035, 15.019], [9.858, 1.561, 12.974], [3.779, 3.06, 21.787], [9.233, 6.536, 19.762], [5.318, 6.708, 17.9], [8.98, 8.307, 23.742], [3.965, 6.504, 19.667], [10.276, 3.055, 23.37], [2.365, 8.308, 22.269], [5.028, 3.056, 23.371], [6.5, 10.056, 21.98], [9.086, 3.186, 19.668], [5.121, 1.319, 19.576], [9.029, 6.555, 21.784], [6.566, 8.258, 18.574], [8.979, 1.309, 23.742], [10.276, 6.555, 23.37], [10.278, 10.055, 23.371], [7.613, 1.306, 22.266], [1.559, 1.224, 17.955], [2.612, 1.246, 19.972], [4.033, 3.034, 19.552], [6.499, 3.049, 12.688], [9.028, 10.055, 21.784], [3.73, 8.309, 23.745], [9.16, 5.533, 16.743], [1.462, 8.001, 16.292], [3.73, 4.812, 23.746], [2.364, 4.809, 22.27], [6.454, 4.871, 18.012], [0.19, 4.271, 16.718], [0.92, 4.806, 23.792], [3.73, 1.309, 23.744], [8.98, 4.808, 23.743], [1.251, 6.558, 21.981], [0.219, 2.492, 18.794], [9.03, 3.056, 21.784], [6.173, 8.305, 23.79], [10.383, 4.818, 19.892], [6.502, 3.055, 21.981], [1.801, 5.624, 14.746], [5.028, 10.055, 23.371], [9.158, 9.944, 19.612], [9.875, 6.624, 15.243], [6.172, 1.306, 23.793], [0.005, 6.52, 18.069], [1.251, 3.056, 21.983], [1.251, 10.058, 21.982], [7.614, 4.806, 22.266], [8.227, 1.309, 19.984], [2.363, 1.307, 22.27], [1.291, 8.283, 18.41], [7.953, 6.611, 18.172], [7.613, 8.306, 22.267], [4.029, 10.07, 19.581], [2.62, 4.754, 20.145], [8.134, 3.642, 17.935], [3.779, 10.057, 21.786], [5.027, 6.555, 23.37], [6.5, 6.556, 21.979], [3.78, 6.559, 21.786], [7.817, 4.874, 20.155], [7.96, 9.695, 18.071], [0.922, 8.306, 23.794], [7.86, 8.283, 20.192], [2.562, 6.441, 18.195], [1.281, 4.713, 18.437], [5.313, 9.662, 17.843], [5.132, 8.274, 20.0], [0.922, 1.305, 23.794], [0.214, 10.197, 18.343], [6.172, 4.805, 23.792], [5.131, 4.801, 19.682], [10.37, 8.25, 19.899], [0.666, 4.22, 9.427], [5.274, 3.323, 17.562], [0.116, 3.519, 14.1], [6.704, 1.283, 17.778], [7.278, 5.324, 16.069], [2.585, 8.283, 20.07], [1.153, 7.955, 13.709], [2.713, 9.863, 18.007], [1.802, 6.096, 12.147], [4.411, 1.954, 13.898], [1.588, 10.288, 13.779], [3.918, 8.188, 16.328], [1.725, 1.445, 15.996], [3.502, 3.228, 15.665], [7.933, 6.786, 13.768], [2.663, 3.157, 18.028]]}, "structure_after_r2SCAN": {"cell_angstrom": [10.5, 10.5, 29.0], "elements": "O Si O Si O O O O O O Si O Si O O O O Si O Si O O O Si O O Si O O O O Si Si Si O O Si O Si O O O O O O O Si Si Si O Si O Si Si O Si O O O O Si O Si Si O O O O O O Si O O Hf O O Hf Hf Hf Hf O Hf O O Hf O Hf Hf Hf Hf O Hf O O O Hf O O Hf Hf O O O O O O O O O O O Hf Hf O O O O O Hf O Hf Hf O Hf Hf O O O Hf O O O O O O O Hf O O O O O O O Sr O Sr Sr O O O O Sr O Sr Sr O Sr Sr O", "tags": "0111001110100100101001000110011000001110001100011101000001111011111110112112122221121222211112211221122221221212112122212112111222211211111212111111111111111111", "positions_angstrom": [[3.092, 1.121, 7.572], [9.275, 8.992, 11.01], [5.32, 6.04, 9.786], [6.277, 0.056, 10.405], [2.183, 6.984, 5.781], [3.866, 6.94, 7.821], [2.002, 2.195, 9.629], [9.663, 8.488, 9.484], [4.297, 2.646, 11.3], [9.058, 6.115, 8.49], [3.219, 10.081, 10.538], [5.565, 9.463, 7.414], [1.804, 0.98, 8.537], [0.116, 6.168, 10.504], [3.583, 2.873, 5.758], [0.832, 9.074, 6.419], [9.468, 1.884, 10.202], [8.568, 6.41, 6.98], [2.088, 10.102, 9.364], [7.041, 9.083, 7.975], [3.903, 4.361, 8.055], [8.863, 7.891, 12.006], [1.005, 6.893, 8.092], [4.42, 4.039, 6.541], [9.868, 6.897, 6.09], [5.836, 7.977, 11.745], [5.283, 1.942, 12.484], [9.535, 0.22, 5.411], [8.294, 2.97, 8.041], [2.674, 0.721, 11.629], [4.665, 10.384, 9.923], [8.001, 0.454, 5.944], [0.483, 0.132, 6.146], [3.167, 1.306, 5.967], [6.786, 10.088, 5.206], [8.024, 4.979, 6.357], [4.345, 8.145, 12.486], [6.59, 5.435, 12.017], [7.536, 4.075, 12.036], [7.524, 7.674, 7.222], [7.779, 2.079, 5.765], [0.487, 0.898, 7.593], [6.875, 9.208, 9.573], [8.773, 4.47, 12.94], [7.997, 10.326, 7.473], [5.934, 3.531, 6.747], [3.774, 6.914, 6.177], [8.036, 2.458, 9.57], [2.704, 2.325, 11.198], [3.232, 8.712, 11.413], [7.532, 3.424, 6.689], [4.183, 6.458, 12.333], [3.947, 5.738, 8.928], [5.308, 9.598, 5.817], [4.627, 8.132, 5.465], [0.841, 7.464, 6.568], [4.285, 0.281, 5.399], [6.819, 1.418, 9.634], [5.874, 0.492, 11.955], [0.05, 10.034, 11.361], [9.555, 0.852, 11.516], [4.343, 5.45, 5.713], [10.25, 6.995, 9.228], [5.515, 6.39, 11.334], [7.82, 3.796, 10.449], [4.221, 8.742, 13.918], [1.725, 3.337, 11.945], [2.732, 5.518, 9.913], [8.24, 10.355, 11.181], [1.712, 0.873, 5.334], [0.893, 6.96, 14.82], [9.864, 1.454, 12.928], [3.66, 2.875, 21.447], [9.12, 6.376, 19.438], [5.207, 6.515, 17.586], [8.86, 8.122, 23.401], [3.85, 6.335, 19.34], [10.157, 2.87, 23.03], [2.246, 8.123, 21.929], [4.909, 2.871, 23.031], [6.381, 9.871, 21.639], [8.972, 3.007, 19.329], [5.022, 1.146, 19.22], [8.91, 6.37, 21.444], [6.444, 8.077, 18.244], [8.86, 1.124, 23.401], [10.157, 6.37, 23.029], [10.158, 9.87, 23.03], [7.494, 1.121, 21.926], [1.458, 1.086, 17.654], [2.516, 1.093, 19.644], [3.936, 2.863, 19.24], [6.623, 2.876, 12.596], [8.909, 9.87, 21.444], [3.611, 8.124, 23.405], [9.034, 5.335, 16.457], [1.294, 7.968, 16.057], [3.611, 4.628, 23.405], [2.245, 4.624, 21.93], [6.363, 4.703, 17.751], [0.105, 4.106, 16.416], [0.802, 4.621, 23.452], [3.611, 1.124, 23.404], [8.861, 4.623, 23.402], [1.132, 6.373, 21.64], [0.128, 2.359, 18.481], [8.911, 2.871, 21.443], [6.054, 8.12, 23.449], [10.251, 4.649, 19.586], [6.382, 2.87, 21.641], [1.789, 5.598, 14.628], [4.908, 9.87, 23.03], [9.012, 9.777, 19.266], [9.795, 6.5, 15.019], [6.053, 1.121, 23.452], [-0.102, 6.337, 17.769], [1.132, 2.871, 21.642], [1.132, 9.873, 21.641], [7.495, 4.621, 21.926], [8.1, 1.138, 19.614], [2.244, 1.122, 21.93], [1.158, 8.156, 18.138], [7.84, 6.448, 17.852], [7.494, 8.122, 21.926], [3.93, 9.907, 19.256], [2.507, 4.584, 19.811], [8.072, 3.506, 17.564], [3.66, 9.872, 21.446], [4.908, 6.37, 23.03], [6.381, 6.371, 21.639], [3.661, 6.374, 21.445], [7.68, 4.685, 19.789], [7.855, 9.485, 17.702], [0.803, 8.121, 23.453], [7.728, 8.112, 19.853], [2.452, 6.288, 17.868], [1.167, 4.555, 18.146], [5.192, 9.483, 17.521], [5.019, 8.1, 19.675], [0.803, 1.12, 23.454], [0.098, 10.073, 18.065], [6.053, 4.62, 23.452], [5.018, 4.636, 19.384], [10.23, 8.093, 19.584], [0.608, 4.158, 9.477], [5.19, 3.164, 17.278], [0.159, 3.392, 14.022], [6.563, 1.08, 17.358], [7.154, 5.228, 15.764], [2.472, 8.11, 19.748], [1.061, 7.868, 13.504], [2.599, 9.726, 17.702], [1.831, 6.028, 12.09], [4.491, 1.892, 13.848], [1.446, 10.218, 13.722], [3.757, 7.989, 16.086], [1.605, 1.355, 15.694], [3.444, 3.224, 15.44], [7.836, 6.775, 13.671], [2.569, 2.998, 17.721]]}, "run_times": ["melt and quench of 2 cells with the learned potential PET-MAD, 64 runs (160 atoms): 2,060 to 5,392 s each on 4 vCPUs (AMD EPYC, Intel Xeon).", "r²SCAN relaxation, 127 runs (160 atoms): 83 to 706 s each on 16 vCPUs (AMD EPYC, Intel Xeon).", "HSE06 single point, 4 runs (160 atoms): 406 to 810 s each on 16 vCPUs (AMD EPYC, Intel Xeon)."]}